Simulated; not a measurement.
{"material": "amorphous Ta₇₄Ge₁₇Ti₉ oxide", "nominal_atomic_percent": {"Ge": 5.04, "O": 70.33, "Ta": 21.96, "Ti": 2.67}, "how_its_cells_were_made": "The learned potential PET-MAD-S 1.6 cooled 6 melts of about 100 atoms (starting temperature 4100 to 4400 K) at 89 to 97 K/ps, with its pressure corrected to DFT's, to 45% of their starting temperature, and then to 300 K in a few ps. VASP, in r²SCAN+rVV10 without spin, then relaxed each glass's atoms and volume at 0 K. Springs kept the hot anions from pairing. So fast a quench leaves more disorder than a real glass has, and the composition may really crystallise or unmix.", "cell": "Number 5 of 6. One cell's values scatter about the glass's.", "atoms_in_the_cell": {"Ge": 5, "O": 71, "Ta": 22, "Ti": 3}, "structure": {"method": "A learned potential's quench, last relaxed in r²SCAN+rVV10 by our DFT code.", "cubic_cell_side_angstrom": 11.057, "positions_angstrom": {"Ge": [[2.42, 1.77, 5.0], [3.02, 4.47, 7.24], [10.53, 7.43, 8.57], [3.58, 8.88, 3.17], [8.69, 9.96, 5.04]], "O": [[0.04, 7.01, 6.96], [1.36, 3.91, 7.31], [5.27, 8.94, 10.37], [6.83, 7.51, 7.66], [3.39, 2.95, 5.91], [0.3, 1.33, 7.77], [2.26, 1.74, 3.26], [9.62, 3.19, 3.1], [0.49, 4.78, 9.97], [6.83, 8.56, 1.49], [9.66, 8.93, 8.34], [2.9, 5.68, 8.56], [10.58, 10.97, 10.03], [1.01, 9.85, 7.57], [8.74, 0.75, 7.88], [4.34, 3.44, 7.97], [8.88, 8.29, 4.62], [5.66, 5.05, 4.49], [8.76, 0.29, 3.91], [8.41, 5.65, 3.25], [10.78, 5.49, 4.38], [0.8, 4.24, 2.01], [4.33, 6.64, 10.51], [1.63, 1.75, 0.91], [0.65, 2.43, 5.08], [6.06, 0.6, 2.73], [0.82, 7.44, 9.72], [10.53, 1.02, 1.91], [6.63, 1.83, 5.81], [9.82, 2.39, 10.49], [7.06, 10.24, 5.55], [6.38, 2.08, 8.28], [2.99, 7.36, 3.76], [4.4, 0.99, 5.04], [9.69, 7.93, 10.82], [2.25, 9.97, 3.6], [2.88, 10.28, 9.62], [3.39, 5.62, 5.98], [10.67, 6.89, 2.08], [2.88, 4.26, 0.13], [6.61, 5.67, 1.01], [2.73, 9.06, 6.0], [0.4, 8.26, 4.68], [5.74, 5.57, 8.63], [9.38, 6.1, 8.89], [7.81, 1.55, 0.82], [8.67, 6.16, 6.29], [4.34, 0.37, 7.6], [9.34, 2.27, 5.69], [9.45, 4.84, 0.72], [4.14, 8.53, 8.03], [4.99, 9.44, 4.0], [5.11, 6.5, 2.65], [0.37, 0.11, 3.96], [6.72, 3.32, 2.47], [7.0, 7.4, 10.24], [2.1, 0.43, 6.07], [7.79, 4.34, 9.48], [1.93, 6.88, 0.71], [0.79, 9.61, 1.3], [4.06, 8.65, 1.46], [10.16, 10.33, 6.03], [3.04, 4.4, 3.28], [3.11, 10.91, 1.49], [7.99, 10.51, 10.24], [7.2, 4.17, 7.0], [5.26, 0.58, 0.0], [9.6, 3.44, 7.92], [5.7, 3.21, 10.82], [9.11, 9.97, 1.34], [4.24, 2.56, 1.79]], "Ta": [[6.7, 5.12, 2.84], [1.06, 9.83, 5.36], [10.22, 4.98, 2.52], [3.89, 5.73, 4.17], [4.95, 1.92, 6.76], [2.48, 3.22, 1.69], [5.41, 7.49, 8.97], [9.69, 4.15, 10.06], [1.36, 0.22, 2.17], [5.55, 7.26, 0.87], [9.33, 0.59, 0.37], [10.31, 10.77, 8.2], [8.08, 8.92, 0.09], [4.05, 10.26, 0.02], [2.13, 5.7, 10.26], [3.0, 10.02, 7.62], [7.71, 5.81, 7.87], [0.31, 7.9, 0.71], [5.97, 1.91, 1.33], [10.09, 1.63, 3.98], [8.02, 2.39, 7.12], [10.13, 6.95, 5.31]], "Ti": [[0.01, 2.82, 6.9], [5.98, 3.73, 9.22], [5.81, 11.0, 4.38]]}}, "density": {"method": "The volume that VASP's r²SCAN+rVV10 gave after the learned potential's quench.", "known_error": "It was 4% from the measured density (root mean square) in 45 oxide glasses and dense films.", "g_per_cm3": 6.91}, "thermal_conductivity": {"method": "Calculated by the harmonic theory of Allen and Feldman, in r²SCAN+rVV10 without spin, by our plane-wave PAW DFT code. That relaxed the cell's atoms again at its volume, to 0.003 eV/Å, and found its force constants by perturbation theory, at 500 eV and Γ. They were interpolated to 4×4×4 wavevectors, with the long-ranged forces of the Born charges. A mode's diffusivity sums its couplings to the others by the heat flux, and we gave that sum's delta function a Gaussian's standard deviation of 1.1 meV, which is four spacings of the lower half of the modes. The modes have Bose–Einstein statistics, and the structure is frozen at every temperature. Anharmonicity, the long free paths of sound waves, any electrons' heat and a film's interfaces are left out.", "known_error": "It usually reads low, and it failed its check on films. For about 55 bulk oxide glasses at room temperature, it gave a median 0.8 of the measured value, and 0.65 to 1.1 for eight in ten. About a quarter of those were measured as diffusivities, which we multiplied by our own heat capacities. For 19 oxide and nitride films the median was 0.8 too, but that range was 0.5 to 1.6, and it predicted the changes between one laboratory's films no better than assuming none. In–Zn and In–Ga–Zn oxides read 0.45 to 0.75, and no oxide of Hf or Zr could be checked. Other temperatures are nearly unchecked, and the cold values can be much lower still, as Si₃N₄'s was at 100 K.", "at_300_k_w_per_m_k": 0.677, "along_x_y_and_z_at_300_k_w_per_m_k": [0.727, 0.707, 0.597], "by_temperature_w_per_m_k": {"100 K": 0.345, "150 K": 0.467, "200 K": 0.558, "250 K": 0.626, "300 K": 0.677, "400 K": 0.746, "500 K": 0.786, "600 K": 0.812}}, "dielectric_response": {"method": "Perturbation theory in r²SCAN+rVV10 by our DFT code, on a shifted 2×2×2 mesh, with the ions' part from the harmonic modes at Γ. One soft mode can dominate that part in a cell.", "known_error": "These weren't themselves checked against measurements. In 356 oxide cells both constants were a median 2% above those of a method in VASP, whose static constant erred by about 25% against measured oxides. That one was 1.6 to 1.8 times too high for five of nine films with much La or Zr, and only 0.4 to 0.6 of the four highest measured constants, those of Nb₂O₅, SrTa₂O₆, LaLuO₃ and a bismuth borate.", "electronic_dielectric_constant": 4.24, "static_dielectric_constant": 18.6, "mean_born_charges_e": {"Ge": 4.1, "O": -2.4, "Ta": 6.21, "Ti": 4.49}}, "run_times": ["r²SCAN+rVV10 relaxation, perturbation theory with a field and Allen–Feldman sums in our DFT code (101 atoms): 611 s on 16 vCPUs (AMD EPYC)."]}